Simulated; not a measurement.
{"formula": "ZnTe6O13", "space_group": "R-3", "property": "band gap under pressure", "method": {"name": "r²SCAN, from cells of slightly less and more volume with the shape and atoms relaxed, at 0 K", "program": "dft", "known_error": "In our tests of r²SCAN on nine mostly stiff crystals without moments, the gap's dE/d ln V was on average 1.0 eV from the measured one and its dE/dP 7 meV per GPa, though a soft crystal's error per GPa can be many times that."}, "notes": ["The slopes leave out spin–orbit coupling, which can change them.", "The remaining notes are on the crystal's structure and ground state.", "The gap in r²SCAN is typically 20 to 30% too narrow, by our tests."], "caution": "Some of these results are doubtful; see the notes after them.", "structure": {"cell": {"a": 10.197, "c": 19.157}, "sites": [["Zn", "6c", 0, 0, 0.2419], ["Te", "18f", 0.0624, 0.2329, 0.9088], ["Te", "18f", 0.0826, 0.2377, 0.4041], ["O", "6c", 0, 0, 0.4124], ["O", "18f", -0.0009, 0.7478, 0.4476], ["O", "18f", 0.0521, 0.1946, 0.813], ["O", "18f", 0.0548, 0.183, 0.0704], ["O", "18f", 0.0894, 0.8854, 0.3072]], "relaxed_in": "r²SCAN", "starting_structure": "a measured one from the Crystallography Open Database"}, "values": {"gap_slope_with_pressure_meV_per_GPa": 22.3, "gap_slope_with_log_volume_eV": -1.08, "least_direct_gap_slope_with_log_volume_eV": 0.13, "hydrostatic_bulk_modulus_GPa": 48.4}, "ground_state": {"method": "r²SCAN", "program": "dft", "energy_above_hull_meV_per_atom": 8, "band_gap_eV": 3.5, "band_gap_with_spin_orbit_eV": 3.44, "magnetic_order": "none"}, "notes_on_the_results": {"notes": ["With 2% less and more volume (steps of 0.02 in ln V), and the shape and atoms relaxed, the pressure changes by +1.04 and −0.90 GPa, which is a bulk modulus of 48.4 GPa. Each 1% of volume changes a by 0.32% and c by 0.35%.", "The r²SCAN gap changes by +19 meV when squeezed and by −24 meV when stretched, so dE/d ln V is −1.08 eV and dE/dP is 22.3 meV per GPa.", "The least direct gap changes by −2 meV when squeezed and by +3 meV when stretched, so its dE/d ln V is 0.13 eV and its dE/dP is −2.7 meV per GPa.", "A slope of under 1 eV in the volume is within the method's error, so even its sign is unsure."]}, "run_times": {"this_property": ["r²SCAN relaxation in a fixed cell, 5 runs (40 atoms, 81 k-points): from 24 s (3 steps) to 65 s (8 steps) on 16 vCPUs (AMD EPYC), summing to 3.6 min.", "r²SCAN single point with band energies, 3 runs (40 atoms, 3×3×3 k-mesh): from 23 s (bands at 34 k-points) to 30 s (bands at 33 k-points) on 16 vCPUs (AMD EPYC), summing to 79 s.", "Together these used 79 vCPU-minutes."]}}